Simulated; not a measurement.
{"formula": "ScNiRuGa", "space_group": "F-43m", "property": "Mössbauer parameters", "of": {"nucleus": "99Ru"}, "method": {"name": "r²SCAN", "program": "dft", "known_error": "In our tests its isomer shifts missed 11 measured ones by 0.06 mm/s on average, of a range of 1.9."}, "notes": ["The parameters are for atoms at rest. Velocities are for the γ ray of 89.4 keV.", "The isomer shift is against Ru metal, from the density at the nucleus by a straight line that is fitted to the measured shifts of 11 sites. Four of those are complex ions, which we calculated in salts of our own choice."], "structure": {"cell": {"a": 6.087}, "sites": [["Sc", "4a", 0, 0, 0], ["Ni", "4c", 0.25, 0.25, 0.25], ["Ru", "4d", 0.75, 0.75, 0.75], ["Ga", "4b", 0.5, 0.5, 0.5]], "relaxed_in": "r²SCAN", "starting_structure": "a calculated one from the Open Quantum Materials Database"}, "values": {"sites": {"Ru": {"isomer_shift_mm_per_s": -0.44, "quadrupole_coupling_mm_per_s": 0}}}, "ground_state": {"method": "r²SCAN", "program": "dft", "energy_above_hull_meV_per_atom": 0, "magnetic_order": "none"}, "notes_on_the_results": {"notes": ["By Löwdin's projections, Ru's d orbitals hold 7.64 electrons. These counts move charge from anions to cations, so they compare only between sites with like neighbours, and to about 0.03 electron."]}, "run_times": {"this_property": ["r²SCAN single point with electric field gradients, 2 runs (4 atoms): 19 s (19×19×19 k-mesh) and 42 s (26×26×26 k-mesh) on 4 vCPUs (AMD EPYC).", "r²SCAN single point (4 atoms, 16×16×16 k-mesh): 18 s on 4 vCPUs (AMD EPYC).", "Together these used 5.3 vCPU-minutes."]}}